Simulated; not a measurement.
{"formula": "CaMnIrGe2", "space_group": "I-4m2", "property": "relaxed structure and formation energy", "method": {"name": "r²SCAN", "program": "dft", "known_error": "On magnetic metals in our tests, it missed measured formation enthalpies by 0.08 eV per atom and volumes by 2% on average. Its competing phases and elements may have used any of our builds. Put on one zero, their energies agreed within 0.13 meV per atom in nine of ten, but about one magnetic run in fifty ended in another state."}, "notes": ["A learned potential took the relaxation's first steps, and DFT finished it. No distortion of lower symmetry was looked for, except any that an order of spins or orbitals brings, so the crystal may be unstable against one.", "The values with spin–orbit coupling rest on a further run, with no atom moved and the spins started along c. All the others leave it out.", "The hull is built from a list of measured and predicted phases of these elements, in the same method. Most of those were relaxed by a learned potential and then loosely by DFT, which in a few left the potential's cell as it was.", "In our tests the cohesive energies of 22 transition metals missed by 0.4 eV per atom on average, and a compound carries its elements' errors in proportion.", "The states at the Fermi level are averaged over about 0.1 eV.", "The formation energy is relative to fcc Ca, antiferromagnetic δ-Mn (lower in r²SCAN than its usual form), fcc Ir and diamond Ge.", "Our list of phases has no other structure of this formula, so none was compared.", "A non-collinear magnetic order, of which none was calculated, may be lower.", "r²SCAN can give a metal moments that are too large, or that the real one lacks, and can choose the wrong order."], "caution": "Some of these results are doubtful; see the notes after them.", "structure": {"cell": {"a": 4.05, "c": 10.919}, "sites": [["Ca", "2a", 0, 0, 0], ["Mn", "2c", 0, 0.5, 0.25], ["Ir", "2d", 0, 0.5, 0.75], ["Ge", "4e", 0, 0, 0.3821]], "relaxed_in": "r²SCAN", "before_relaxation": {"source": "a calculated one from the Alexandria database", "space_group": "I-4m2", "cell": {"a": 4.069, "c": 10.858}, "sites": [["Ca", "2a", 0, 0, 0], ["Mn", "2c", 0, 0.5, 0.25], ["Ir", "2d", 0, 0.5, 0.75], ["Ge", "4e", 0, 0, 0.38]]}}, "values": {"formation_energy_eV_per_atom": -0.623, "energy_above_hull_meV_per_atom": 3, "cohesive_energy_eV_per_atom": 4.66, "band_gap_eV": 0.0, "states_at_fermi_level_per_eV_per_atom": 0.41, "unenhanced_sommerfeld_coefficient_mJ_per_K2_per_mol_of_atoms": 0.96, "density_g_per_cm3": 8.02, "volume_Å3_per_atom": 17.91, "magnetic_order": "antiferromagnetic", "kind_of_order_is_decided_in_this_method": true, "net_moment_μB_per_formula_unit": 0.0, "formation_energy_with_spin_orbit_eV_per_atom": -0.618, "band_gap_with_spin_orbit_eV": 0.0, "states_at_fermi_level_with_spin_orbit_per_eV_per_atom": 0.41, "dimensions_of_bonding": 3, "is_polar": false, "nearest_neighbours_Å": {"Ir–Ge": 2.49, "Mn–Ge": 2.49, "Ca–Ge": 3.14}, "neighbours": {"Ca": "8 Ge at 3.14 Å, 4 Mn at 3.40 Å and 4 Ir at 3.40 Å", "Mn": "4 Ge at 2.49 Å, 4 Ir at 2.86 Å and 4 Ca at 3.40 Å", "Ir": "4 Ge at 2.49 Å, 4 Mn at 2.86 Å and 4 Ca at 3.40 Å", "Ge": "2 Mn at 2.49 Å, 2 Ir at 2.49 Å, 1 Ge at 2.58 Å and 4 Ca at 3.14 Å"}, "lowest_mixture_of_other_formulas": [{"formula": "CaIr2Ge2", "space_group": "I4/mmm", "share_of_atoms": 0.5, "formation_energy_eV_per_atom": -0.736, "structure_is_from": "the Materials Project"}, {"formula": "CaMn2Ge2", "space_group": "I4/mmm", "share_of_atoms": 0.5, "formation_energy_eV_per_atom": -0.516, "structure_is_from": "the Materials Project"}], "energy_above_that_mixture_meV_per_atom": 3}, "notes_on_the_results": {"notes": ["The relaxed crystal is itself among the listed phases, one from Alexandria.", "In its magnetic order, a distortion shifts atoms by up to 0.02 Å, which is averaged out in the structure that is given."]}, "run_times": {"relaxation_and_ground_state": ["The learned potential PET-OMat, first guess at the structure, which DFT may not use (5 atoms): 9 s on 4 vCPUs (AMD EPYC).", "r²SCAN single point, 8 runs (spin-polarised): from 4 s (5 atoms, 128 k-points) to 31 s (5 atoms, 12×12×12 k-mesh) on 4 vCPUs (AMD EPYC), summing to 2.1 min.", "r²SCAN single point, 5 runs (spin-polarised): from 16 s (10 atoms, 288 k-points, light settings) to 83 s (20 atoms, 432 k-points) on 16 vCPUs (AMD EPYC), summing to 3.5 min.", "r²SCAN relaxation, 4 runs (spin-polarised): from 10 s (5 atoms, 512 k-points, 5 steps) to 44 s (20 atoms, 120 k-points, 5 steps) on 16 vCPUs (AMD EPYC), summing to 94 s.", "r²SCAN single point with band energies (10 atoms, 864 k-points, bands at 314 k-points, spin-polarised): 58 s on 16 vCPUs (AMD EPYC).", "r²SCAN single point with density of states (10 atoms, 135 k-points, 1,080-point k-mesh for the density of states, spin-polarised): 33 s on 16 vCPUs (AMD EPYC).", "r²SCAN+SOC single point with density of states (10 atoms, 135 k-points, 1,080-point k-mesh for the density of states): 76 s on 16 vCPUs (AMD EPYC).", "Together these used 2.3 vCPU-hours."]}}